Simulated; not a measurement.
{"formula": "Hf3Ge2", "space_group": "P4/mbm", "property": "relaxed structure and ground state", "method": {"name": "MS2", "program": "VASP 6.6.1", "in_general": "The crystal is relaxed with density functional theory in VASP, a plane-wave PAW code, using MS2, a meta-GGA functional, with spin. DFT starts from a learned potential's guess (PET-MAD or PET-OMat) where that lies near the starting structure, and from the starting structure too where the guess goes far. A few collinear magnetic orders are tried wherever a moment survives, and the relaxation keeps the starting symmetry unless such an order lowers it. All this is at 0 K, for perfectly ordered crystals, without zero-point energy, spin–orbit coupling, a Hubbard U or long-range dispersion forces. VASP gives the energies, forces and stresses, and our own optimiser moves the atoms and the cell, with the stress corrected for the finite cutoff. In our tests, runs on one structure settled in states up to 0.17 eV per atom apart, and volumes were up to 8% too small."}, "values": {"volume_Å3_per_atom": 18.21, "density_g_per_cm3": 12.41, "formation_energy_eV_per_atom": -0.761, "band_gap_eV": 0.0, "magnetic_order": "none"}, "structure": {"cell": {"a": 7.072, "c": 3.642}, "sites": [["Hf", "2a", 0, 0, 0], ["Hf", "4h", 0.1707, 0.6707, 0.5], ["Ge", "4g", 0.37, 0.87, 0]], "relaxed_in": "MS2", "starting_structure": "a calculated one from the Materials Project", "before_relaxation": {"space_group": "P4/mbm", "cell": {"a": 7.1, "c": 3.701}, "sites": [["Hf", "2a", 0, 0, 0], ["Hf", "4h", 0.17, 0.67, 0.5], ["Ge", "4g", 0.3695, 0.8695, 0]]}}, "notes_on_the_results": {"notes": ["Relaxed Hf₃Ge₂: space group P4/mbm, 10 atoms in the primitive cell, 18.21 Å³ per atom, 12.41 g/cm³", "Neighbours: Hf1 has 4 Ge at 2.77 Å and 10 Hf (8 at 3.19 and 2 at 3.64 Å). Hf2 has 6 Ge (2 at 2.70 and 4 at 2.81 Å) and 5 Hf (4 at 3.19 and 1 at 3.41 Å). Ge has 1 Ge at 2.60 Å and 8 Hf (2 at 2.70, 2 at 2.77 and 4 at 2.81 Å).", "Formation energy: −0.761 eV per atom, from hcp Hf (space group P6_3/mmc) and Ge (space group Fd-3m).", "Magnetism: no moments. No lower state came from starting with parallel spins.", "Band gap (MS2): none, so it is a metal. The density of states at the Fermi level, averaged over about 0.1 eV, is 0.68 per eV per atom."]}, "run_times": {"this_calculation": ["VASP, MS2 single point, 4 runs (10 atoms): from 3.6 min (160 k-points, light settings) to 9.3 min (160 k-points, spin-polarised, light settings) on 4 vCPUs (AMD EPYC), summing to 26 min.", "The learned potential PET-OMat, finite-difference Hessian to precondition DFT's relaxation, 2 runs (10 atoms): 9 to 12 s each on 4 vCPUs.", "VASP, MS2 relaxation, 2 runs (10 atoms): 6.2 min (108 k-points, 4 steps) and 12 min (252 k-points, 3 steps) on 16 vCPUs.", "VASP, MS2 single point with band energies (10 atoms, 224 k-points, bands at 74 k-points): 8.9 min on 16 vCPUs (AMD EPYC).", "Together these used 8.8 vCPU-hours."]}}